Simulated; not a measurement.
{"formula": "Ca2PtGe", "space_group": "Amm2", "property": "electric field gradients and quadrupole couplings", "method": {"name": "r²SCAN", "program": "dft", "known_error": "These runs use's own PAW data, which differ from the ground state's."}, "notes": ["The gradients are for atoms at rest. Vzz is the tensor's principal value of largest size. A coupling is the size of eQVzz/h, for the isotope's tabulated quadrupole moment Q (Stone, IAEA, INDC(NDS)-0833, 2021). A site's number counts its element's sites in the structure's order.", "Spin–orbit coupling is left out, which can move the gradients at and beside Pt. In our tests it moved some heavy elements' by next to nothing, and Bi's in Bi₂Se₃ by over half.", "We haven't compared a gradient at Pt with measurement, so the known error doesn't cover it."], "caution": "Some of these results are doubtful; see the notes after them.", "structure": {"cell": {"a": 4.443, "b": 4.491, "c": 9.979}, "sites": [["Ca", "2a", 0, 0, 0], ["Ca", "2b", 0.5, 0, 0.2902], ["Pt", "2a", 0, 0, 0.7007], ["Ge", "2b", 0.5, 0, 0.5955]], "relaxed_in": "r²SCAN", "starting_structure": "a calculated one from the Alexandria database"}, "values": {"sites": {"Ca1": {"Vzz_1e21_V_per_m2": 1.49, "asymmetry": 0.28, "isotope": "43Ca", "quadrupole_coupling_size_MHz": 1.47, "highest_NQR_line_MHz": 0.313}, "Ca2": {"Vzz_1e21_V_per_m2": -1.8, "asymmetry": 0.76, "isotope": "43Ca", "quadrupole_coupling_size_MHz": 1.77, "highest_NQR_line_MHz": 0.356}, "Pt": {"Vzz_1e21_V_per_m2": -39.2, "asymmetry": 0.0, "Vzz_axis": "along a"}, "Ge": {"Vzz_1e21_V_per_m2": -2.73, "asymmetry": 0.51, "isotope": "73Ge", "quadrupole_coupling_size_MHz": 12.9, "highest_NQR_line_MHz": 2.11}}}, "ground_state": {"method": "r²SCAN", "program": "dft", "energy_above_hull_meV_per_atom": 70, "magnetic_order": "none"}, "notes_on_the_results": {"notes": ["By Löwdin's projections in the DFT code, Pt's d orbitals hold 9.13 electrons, and dxy + dx²−y² − (dxz + dyz)/2 − dz² is +0.17, with z along the axis of Vzz. These counts move charge from anions to cations, so they compare only between sites with like neighbours, and to about 0.03 electron. A positive imbalance makes Vzz more positive, but uneven p orbitals, which aren't counted, often outweigh it.", "The gradient at Pt is what is left of large parts that cancel.", "At Ca1, Ca2 and Ge, a coarser mesh of k-points may change the gradient by up to a quarter, or by 0.04 × 10²¹ V/m² where it is small."]}, "run_times": {"this_property": ["r²SCAN single point with electric field gradients (4 atoms, 10,192 k-points): 2.9 min on 4 vCPUs (Intel Xeon).", "r²SCAN single point with electric field gradients on a coarser k-mesh as a check (4 atoms, 4,032 k-points): 3.0 min on 4 vCPUs (Intel Xeon).", "r²SCAN single point (4 atoms, 2,200 k-points): 58 s on 4 vCPUs (Intel Xeon).", "Together these used 27 vCPU-minutes."]}}